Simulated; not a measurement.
{"subject": "Diffusion of Cl in place of Co, with one Co vacancy, along the coincidence interface of B20 CoSi(001) with Ti-terminated TiN(111)", "series": ["Vacancies, alone or with a guest, diffusing along the coincidence interface of B20 CoSi(001) with Ti-terminated TiN(111), in which the moving element changes", "Diffusion of Cl in place of Co, with one Co vacancy, along interfaces of CoSi (B20), in which the liner or cap changes"], "method": "Plane-wave PAW r²SCAN, at a cutoff of 510 eV, with no spin–orbit coupling, zero-point energy, tunnelling or entropy. The periodic cell has 249 sites and one defect, 8.8 Å from its images. Its size is fixed, as are the atoms at its second interface, 13.7 Å away through the CoSi and 9.4 Å on the other side. The perfect crystal's cell has 128 sites, and meshes that are about as dense. The perfect crystal's lowest form was also relaxed in r²SCAN in a cell of 432 sites. That changes its lowest energy by -0.21 eV in r²SCAN, and the segregation energies count from there. PBEsol and RPBE take r²SCAN's change. The perfect crystal's barriers are still the smaller cell's. A learned potential proposed the defect's forms and the hops between them, some of several atoms at once, from 4.5 Å into the CoSi, where heights are negative, to 1.0 Å beyond the interface. The guest wasn't tried on the sites of the TiN or inside that, where it may lie lower. An optimiser of ours then relaxed on r²SCAN's forces the forms that might be lowest, and the forms and saddles of the lowest routes, aiming at 0.03 eV/Å, on 3 k-points and with a Gaussian smearing of 0.25 eV. Those runs had no spin. It passed by those of the host's hops that the potential, corrected by the case's DFT results, put about 0.3 eV or more under their route's top. For some lesser hop it found only a path that stays under the route's top, and no saddle. Hops in which atoms pass from site to site in a ring round the cell, or that take an antisite about half its width from the rest of the defect, were left out. Each relaxed hop was traced from end to end, in steps that move no atom by more than about 1 Å, so a short one may have no points but its ends and its top. No frequencies were calculated. Each energy is a single point on 22 k-points, with a search for lower electronic states, extrapolated from a smearing of 0.15 eV. There the program solves a few k-points and interpolates to the rest, and the search's trials take a coarser mesh. The other methods are such single points on r²SCAN's deciding structures, on 22 k-points, scaled to their own volume of CoSi: PBEsol (480 eV, lengths × 1.0007) and RPBE (480 eV, lengths × 1.0174). Lengths, charges and moments are r²SCAN's. A route is a chain of hops that carries Cl on without end, at least partly along the named direction, and its migration barrier is its highest point over that defect's lowest form. A guest and its vacancy or extra atom travel together, within about half the cell's width, so routes on which they part are left out. Of the host's atoms only Co was sent from site to site, so forms and routes with antisites weren't sought, though any that turned up count. They could raise or lower the barrier. Each migration barrier counts from the lowest state in its own cell, so where the interface binds the mover it can have a higher one than the crystal and still carry more.", "known_errors": "In random cases without a gap, a second search, twice as hard and on another potential, changed the easiest direction's value by 0.03 eV on average (2% of the mean value), and by over 0.1 eV in 4 of 32, and the other direction's by 0.02 eV on average (1% of the mean value), and by over 0.1 eV in 3 of 32. In tests, mostly of metals' grain boundaries, a new search in a cell of about twice the area changed the easiest direction's value by 0.15 eV on average (8% of the mean value), and by over 0.1 eV in 7 of 12, and the other direction's by 0.13 eV on average (6% of the mean value), and by over 0.1 eV in 3 of 11. One ordered boundary or interface at 0 K isn't a real one, which is more disordered and has many routes. ", "lab_check": "This sort missed its lab check, of activation energies along wires' interfaces. Differences between liners or caps were off by 0.39 eV, or 128% of their measured size. Real liners and caps are often amorphous, and ours are crystals.", "clean_interface": {"method": "r²SCAN", "surface_cells_of_wire_and_partner": [6, 15], "angle_between_their_shortest_lattice_vectors_deg": 0.0, "wire_strain_percent": 0, "partner_principal_strains_percent": [1.5, -2.4], "wire_thickness_A": 13.7, "partner_thickness_A": 9.4, "wire_atoms_in_a_full_layer": 24, "wire_atoms_added_at_the_interface": 0, "wires_outer_layers": [{"atoms": 24, "spacing_from_the_partners_first_layer_A": 2.4}], "pairs_across_the_interface": {"Co-N": {"shortest_A": 3.25}, "Co-Ti": {"shortest_A": 2.31, "within_3.43_A": {"pairs_per_nm2": 25.2, "mean_A": 2.88}}, "Si-N": {"shortest_A": 3.25}, "Si-Ti": {"shortest_A": 2.39, "within_3.25_A": {"pairs_per_nm2": 22.6, "mean_A": 2.79}}}, "work_of_separation_J_m2": 3.92, "work_of_parting_one_layer_within_the_wire_J_m2": 3.14, "doubts": ["Some of these results are doubtful; see the notes after them."], "found_by": "learned potentials' searches over translations and the number of the wire's formula units, with the lowest forms relaxed in r²SCAN. The orientation and termination were chosen, and the interface was kept sharp.", "notes_on_the_results": {"doubts": ["It has an electronic state 0.20 eV a cell below the one in which it was relaxed."]}}, "doubts": ["Some of these results are doubtful; see the notes after them."], "in_the_perfect_crystal": [{"defect": "Cl in place of Co, with one Co vacancy", "searched": {"PET-MAD": {"starts": 42, "forms": 26, "paths": 213}, "r²SCAN": {"forms": 7, "paths": 7, "further_tops_looked_at": 5}}, "forms": [{"form": "A", "Cl": {"neighbours_A": {"Co": [2.15], "Si": [2.23, 2.24, 2.35, 2.59]}, "next_atom_beyond_those_A": 2.83, "Voronoi_volume_A3": 13.9, "from_the_nearest_Co_site_A": 1.17, "Bader_charge_e": -1.03}, "emptiest_Co_site_before_it_was_emptied": {"neighbours_A": {"Si": [2.29, 2.31, 2.31, 2.31, 2.4, 2.4, 2.4], "Co": [2.7, 2.7, 2.7, 2.7, 2.7, 2.7]}, "next_atom_beyond_those_A": 3.59, "Voronoi_volume_A3": 10.5}, "nearest_atom_to_that_site_now_A": 1.56, "Cl_to_that_A": 1.56, "over_the_lowest_form_eV": {"r²SCAN": 0.0}}, {"form": "B", "Cl": {"neighbours_A": {"Co": [2.12, 2.2], "Si": [2.32, 2.43, 2.47, 2.5, 2.62]}, "next_atom_beyond_those_A": 2.93, "Voronoi_volume_A3": 11.9, "from_the_nearest_Co_site_A": 0.76, "Bader_charge_e": -0.92}, "emptiest_Co_site_before_it_was_emptied": {"neighbours_A": {"Si": [2.29, 2.31, 2.31, 2.31, 2.4, 2.4, 2.4], "Co": [2.7, 2.7, 2.7, 2.7, 2.7, 2.7]}, "next_atom_beyond_those_A": 3.59, "Voronoi_volume_A3": 10.5}, "nearest_atom_to_that_site_now_A": 1.84, "Cl_to_that_A": 4.22, "over_the_lowest_form_eV": {"r²SCAN": 0.97}}, {"form": "C", "Cl": {"neighbours_A": {"Co": [2.2, 2.24], "Si": [2.22, 2.31]}, "next_atom_beyond_those_A": 2.74, "Voronoi_volume_A3": 14.1, "from_the_nearest_Co_site_A": 1.22, "Bader_charge_e": -0.92, "moment_muB": -0.0}, "antisites": ["Co on Si, 2.3 Å from the empty site", "Si on Co, 4.3 Å from the empty site"], "atoms_between_sites": ["Cl"], "element_of_the_empty_site": "Co", "emptiest_Co_site_before_it_was_emptied": {"neighbours_A": {"Si": [2.29, 2.31, 2.31, 2.31, 2.4, 2.4, 2.4], "Co": [2.7, 2.7, 2.7, 2.7, 2.7, 2.7]}, "next_atom_beyond_those_A": 3.59, "Voronoi_volume_A3": 10.5}, "nearest_atom_to_that_site_now_A": 0.24, "Cl_to_that_A": 3.96, "host_atoms_well_off_their_sites": 2, "over_the_lowest_form_eV": {"r²SCAN": 2.18}}], "main_hops": [{"hop": 1, "between_forms": ["B", "C"], "atoms_that_move_A": [["Co", 2.69], ["Si", 2.09], ["Cl", 1.05]], "Cl_at_the_top": {"neighbours_A": {"Co": [1.99, 2.08], "Si": [2.28]}, "next_atom_beyond_those_A": 2.51, "Voronoi_volume_A3": 12.9, "Bader_charge_e": -0.79, "moment_muB": 0.01}, "top_over_its_two_ends_eV": {"r²SCAN": [2.32, 1.11]}, "top_over_the_lowest_form_eV": {"r²SCAN": 3.29}}], "lowest_route_in_any_direction": {"hops_in_a_repeat": 20, "repeat_A": 4.38, "highest_hop": 1, "migration_barrier_eV": {"r²SCAN": 3.29, "PBEsol": 3.27, "RPBE": 3.05}}}], "at_the_interface": [{"defect": "Cl in place of Co, with one Co vacancy", "searched": {"PET-MAD": {"starts": 292, "forms": 364, "paths": 603}, "r²SCAN": {"forms": 78, "paths": 49, "further_tops_looked_at": 21}}, "forms": [{"form": "A", "Cl": {"height_A": -0.64, "neighbours_A": {"Co": [2.28], "Ti": [2.35, 2.46, 2.47]}, "next_atom_beyond_those_A": 2.89, "Voronoi_volume_A3": 15.8, "from_the_nearest_Co_site_A": 1.05, "Bader_charge_e": -0.81, "moment_muB": -0.0}, "antisites": ["Si on Co, 2.3 Å from the empty site"], "atoms_between_sites": ["Cl"], "element_of_the_empty_site": "Si", "emptiest_Co_site_before_it_was_emptied": {"height_A": -1.05, "neighbours_A": {"Si": [2.26, 2.27, 2.32, 2.32, 2.35], "Ti": [2.37, 2.79], "Co": [2.63, 2.63, 2.76]}, "next_atom_beyond_those_A": 3.15, "Voronoi_volume_A3": 11.5}, "nearest_atom_to_that_site_now_A": 0.09, "Cl_to_that_A": 3.28, "host_atoms_well_off_their_sites": 1, "over_the_lowest_form_eV": {"r²SCAN": 0.0}}, {"form": "B", "Cl": {"height_A": -0.56, "neighbours_A": {"Ti": [2.33, 2.37, 2.48], "Co": [2.52]}, "next_atom_beyond_those_A": 2.93, "Voronoi_volume_A3": 16.3, "from_the_nearest_Co_site_A": 1.08, "Bader_charge_e": -0.82, "moment_muB": -0.01}, "antisites": ["Si on Co, 2.3 Å from the empty site"], "atoms_between_sites": ["Cl"], "element_of_the_empty_site": "Si", "emptiest_Co_site_before_it_was_emptied": {"height_A": -0.9, "neighbours_A": {"Si": [2.25, 2.29, 2.36, 2.42, 2.44], "Ti": [2.49, 2.5], "Co": [2.63, 2.68, 2.84]}, "next_atom_beyond_those_A": 3.04, "Voronoi_volume_A3": 11.6}, "nearest_atom_to_that_site_now_A": 0.25, "Cl_to_that_A": 3.31, "host_atoms_well_off_their_sites": 1, "over_the_lowest_form_eV": {"r²SCAN": 0.03}}, {"form": "C", "Cl": {"height_A": -0.52, "neighbours_A": {"Ti": [2.34, 2.37, 2.4], "Si": [2.49, 2.58]}, "next_atom_beyond_those_A": 2.91, "Voronoi_volume_A3": 16.3, "from_the_nearest_Co_site_A": 1.43, "Bader_charge_e": -0.89, "moment_muB": 0.0}, "emptiest_Co_site_before_it_was_emptied": {"height_A": -1.85, "neighbours_A": {"Si": [2.3, 2.33, 2.35, 2.36, 2.4, 2.45], "Co": [2.56, 2.63, 2.71, 2.72, 2.79], "Ti": [2.99]}, "next_atom_beyond_those_A": 3.51, "Voronoi_volume_A3": 11.7}, "nearest_atom_to_that_site_now_A": 1.76, "Cl_to_that_A": 1.76, "over_the_lowest_form_eV": {"r²SCAN": 0.11}}, {"form": "D", "Cl": {"height_A": -0.45, "neighbours_A": {"Ti": [2.3, 2.34, 2.46], "Si": [2.32, 2.75]}, "next_atom_beyond_those_A": 3.08, "Voronoi_volume_A3": 16.1, "from_the_nearest_Co_site_A": 1.13, "Bader_charge_e": -0.94, "moment_muB": 0.0}, "emptiest_Co_site_before_it_was_emptied": {"height_A": -1.76, "neighbours_A": {"Si": [2.3, 2.31, 2.33, 2.34, 2.36, 2.46], "Co": [2.7, 2.72, 2.72, 2.77, 2.79]}, "next_atom_beyond_those_A": 3.13, "Voronoi_volume_A3": 11.8}, "nearest_atom_to_that_site_now_A": 2.17, "Cl_to_that_A": 2.17, "over_the_lowest_form_eV": {"r²SCAN": 0.66}}, {"form": "E", "Cl": {"height_A": -0.43, "neighbours_A": {"Ti": [2.3, 2.34, 2.4], "Co": [2.45], "Si": [2.58, 2.83]}, "next_atom_beyond_those_A": 3.13, "Voronoi_volume_A3": 14.8, "from_the_nearest_Co_site_A": 1.04, "Bader_charge_e": -0.88, "moment_muB": -0.03}, "emptiest_Co_site_before_it_was_emptied": {"height_A": -4.01, "neighbours_A": {"Si": [2.29, 2.3, 2.32, 2.34, 2.41, 2.46, 2.59], "Co": [2.64, 2.66, 2.68, 2.7, 2.71, 2.73]}, "next_atom_beyond_those_A": 3.48, "Voronoi_volume_A3": 10.8}, "nearest_atom_to_that_site_now_A": 1.75, "Cl_to_that_A": 4.06, "host_atoms_well_off_their_sites": 1, "over_the_lowest_form_eV": {"r²SCAN": 1.1}}, {"form": "F", "Cl": {"height_A": -0.36, "neighbours_A": {"Ti": [2.27, 2.33, 2.34], "Si": [2.42]}, "next_atom_beyond_those_A": 2.74, "Voronoi_volume_A3": 14.5, "from_the_nearest_Co_site_A": 0.98, "Bader_charge_e": -0.92, "moment_muB": 0.01}, "emptiest_Co_site_before_it_was_emptied": {"height_A": -3.08, "neighbours_A": {"Si": [2.3, 2.31, 2.33, 2.39, 2.39, 2.41, 2.41], "Co": [2.68, 2.7, 2.7, 2.71, 2.72, 2.75]}, "next_atom_beyond_those_A": 3.59, "Voronoi_volume_A3": 10.7}, "nearest_atom_to_that_site_now_A": 1.72, "Cl_to_that_A": 3.93, "over_the_lowest_form_eV": {"r²SCAN": 1.48}}, {"form": "G", "Cl": {"height_A": -0.55, "neighbours_A": {"Co": [2.19], "Ti": [2.25]}, "next_atom_beyond_those_A": 2.48, "Voronoi_volume_A3": 13.7, "from_the_nearest_Co_site_A": 1.3, "Bader_charge_e": -0.88, "moment_muB": -0.0}, "emptiest_Co_site_before_it_was_emptied": {"height_A": -3.04, "neighbours_A": {"Si": [2.29, 2.3, 2.34, 2.41, 2.43, 2.44, 2.45], "Co": [2.64, 2.68, 2.7, 2.72, 2.73, 2.77]}, "next_atom_beyond_those_A": 3.61, "Voronoi_volume_A3": 10.8}, "nearest_atom_to_that_site_now_A": 2.23, "Cl_to_that_A": 3.27, "over_the_lowest_form_eV": {"r²SCAN": 2.66}}, {"form": "H", "Cl": {"height_A": -0.52, "neighbours_A": {"Co": [2.16], "Ti": [2.26, 2.3, 2.54], "Si": [2.27, 2.56, 2.84], "N": [2.76]}, "next_atom_beyond_those_A": 3.27, "Voronoi_volume_A3": 12.8, "from_the_nearest_Co_site_A": 1.25, "Bader_charge_e": -1.04, "moment_muB": 0.0}, "antisites": ["Co on Si, 2.5 Å from the empty site"], "atoms_between_sites": ["Cl", "Si"], "element_of_the_empty_site": "Co", "emptiest_Co_site_before_it_was_emptied": {"height_A": -1.85, "neighbours_A": {"Si": [2.3, 2.33, 2.35, 2.36, 2.4, 2.45], "Co": [2.56, 2.63, 2.71, 2.72, 2.79], "Ti": [2.99]}, "next_atom_beyond_those_A": 3.51, "Voronoi_volume_A3": 11.7}, "nearest_atom_to_that_site_now_A": 1.0, "Cl_to_that_A": 5.1, "host_atoms_well_off_their_sites": 2, "over_the_lowest_form_eV": {"r²SCAN": 3.16}}, {"form": "I", "Cl": {"height_A": -1.36, "neighbours_A": {"Co": [2.03], "Si": [2.17]}, "next_atom_beyond_those_A": 2.38, "Voronoi_volume_A3": 14.2, "from_the_nearest_Co_site_A": 0.98, "Bader_charge_e": -0.93, "moment_muB": 0.0}, "antisites": ["Co on Si, 2.5 Å from the empty site"], "atoms_between_sites": ["Cl", "Si"], "element_of_the_empty_site": "Co", "emptiest_Co_site_before_it_was_emptied": {"height_A": -3.09, "neighbours_A": {"Si": [2.26, 2.28, 2.3, 2.44, 2.45, 2.45, 2.48], "Co": [2.62, 2.69, 2.69, 2.7, 2.75, 2.76]}, "next_atom_beyond_those_A": 3.57, "Voronoi_volume_A3": 10.8}, "nearest_atom_to_that_site_now_A": 1.97, "Cl_to_that_A": 1.97, "host_atoms_well_off_their_sites": 2, "over_the_lowest_form_eV": {"r²SCAN": 4.05}}], "main_hops": [{"hop": 1, "between_forms": ["G", "D"], "atoms_that_move_A": [["Co", 2.46], ["Cl", 1.25]], "Cl_at_the_top": {"height_A": -0.56, "neighbours_A": {"Co": [2.2], "Ti": [2.26, 2.46, 2.5], "Si": [2.48, 2.62, 2.67]}, "next_atom_beyond_those_A": 2.84, "Voronoi_volume_A3": 13.5, "Bader_charge_e": -0.91, "moment_muB": -0.02}, "top_over_its_two_ends_eV": {"r²SCAN": [1.25, 3.26]}, "top_over_the_lowest_form_eV": {"r²SCAN": 3.91}}, {"hop": 2, "between_forms": ["I", "H"], "atoms_that_move_A": [["Cl", 1.88]], "Cl_at_the_top": {"height_A": -1.11, "neighbours_A": {"Co": [2.19, 2.46], "Si": [2.3, 2.39], "Ti": [2.32]}, "next_atom_beyond_those_A": 2.75, "Voronoi_volume_A3": 13.9, "Bader_charge_e": -0.98, "moment_muB": 0.01}, "top_over_its_two_ends_eV": {"r²SCAN": [0.1, 1.0]}, "top_over_the_lowest_form_eV": {"r²SCAN": 4.15}}, {"hop": 3, "between_forms": ["E", "F"], "atoms_that_move_A": [["Co", 2.61]], "Co_at_the_top": {"height_A": -4.22, "neighbours_A": {"Si": [2.06, 2.16, 2.16, 2.3, 2.42], "Co": [2.32]}, "next_atom_beyond_those_A": 2.78, "Voronoi_volume_A3": 12.1, "Bader_charge_e": -0.97, "moment_muB": 0.36}, "top_over_its_two_ends_eV": {"r²SCAN": [3.26, 2.88]}, "top_over_the_lowest_form_eV": {"r²SCAN": 4.36}}], "lowest_route_along_[100]": {"hops_in_a_repeat": 27, "repeat_A": {"[100]": 8.76, "[010]": 0.0}, "highest_hop": 2, "migration_barrier_eV": {"r²SCAN": 4.15, "PBEsol": 3.87, "RPBE": 3.8}}, "lowest_route_along_[010]": {"hops_in_a_repeat": 30, "repeat_A": {"[100]": 4.38, "[010]": 13.15}, "highest_hop": 3, "migration_barrier_eV": {"r²SCAN": 4.36, "PBEsol": 4.25, "RPBE": 3.92}}}], "result": {"in the perfect crystal": {"migration_barrier_eV": {"r²SCAN": 3.29, "PBEsol": 3.27, "RPBE": 3.05}}, "along [100]": {"migration_barrier_eV": {"r²SCAN": 4.15, "PBEsol": 3.87, "RPBE": 3.8}}, "along [010]": {"migration_barrier_eV": {"r²SCAN": 4.36, "PBEsol": 4.25, "RPBE": 3.92}}, "segregation_energy_eV_negative_if_bound": {"r²SCAN": -3.83, "PBEsol": -3.62, "RPBE": -3.52}, "easiest_top_over_the_lowest_state_in_the_perfect_crystal_eV": {"r²SCAN": 0.32, "PBEsol": 0.25, "RPBE": 0.28}, "easiest_direction_less_the_perfect_crystal_eV": {"r²SCAN": 0.86, "PBEsol": 0.6, "RPBE": 0.75}, "agreement": "The methods agree on the sign. In r²SCAN, PBEsol and RPBE the migration barrier is higher along the interface. They span 0.26 eV, or 30% of the largest.", "with_the_segregation_energy_counted": {"about": "That difference plus the segregation energy is the change in the activation energy of the flux that this defect carries, while it's dilute and in equilibrium with the perfect crystal. A strongly bound one soon fills its sites, and then gains less. Another defect may carry more.", "easiest_direction_less_the_perfect_crystal_eV": {"r²SCAN": -2.97, "PBEsol": -3.02, "RPBE": -2.77}, "agreement": "The methods agree on the sign. In r²SCAN, PBEsol and RPBE that flux has a lower activation energy along the interface. They span 0.25 eV, or 8% of the largest."}, "log10_rates": {"about": "The common logarithm of (kT/h) exp(−E/kT), per second, with that migration barrier as E. The prefactor is assumed, and entropies and correlation are left out, so it may be off by a few powers of ten. It's for a defect that is already there.", "at_100_C": {"easiest direction": {"r²SCAN": -43.2, "PBEsol": -39.4, "RPBE": -38.4, "spread": 4.8}, "perfect crystal": {"r²SCAN": -31.5, "PBEsol": -31.3, "RPBE": -28.3, "spread": 3.2}}, "at_400_C": {"easiest direction": {"r²SCAN": -17.9, "PBEsol": -15.8, "RPBE": -15.3, "spread": 2.6}, "perfect crystal": {"r²SCAN": -11.5, "PBEsol": -11.3, "RPBE": -9.7, "spread": 1.8}}}}, "structures": {"of": "Cl in place of Co, with one Co vacancy, at the interface, relaxed in r²SCAN", "cell_A": [[8.7644, 0.0, 0.0], [-4.3822, 13.1466, 0.0], [-0.7296, 0.1152, 23.0593]], "interface_at_z_A": 11.53, "symbols": "Si Si Si Si Si Si Si Si Si Si Si Si N N N N N N N N N N N N N N N Ti Ti Ti Ti Ti Ti Ti Ti Ti Ti Ti Ti Ti Ti Ti Co Co Co Co Co Co Co Co Co Co Co Co Si Si Si Si Si Si Si Si Si Si Si Si Si Si Si Si Si Si Si Si Si Si Si Si Si Si Si Si Si Si Si Si Si Si Si Si Si Si Si Si Si Si Si Si Si Si Si Si Si Si Si Si Si Si Si Si Si Si Si Si Ti Ti Ti Ti Ti Ti Ti Ti Ti Ti Ti Ti Ti Ti Ti N N N N N N N N N N N N N N N Ti Ti Ti Ti Ti Ti Ti Ti Ti Ti Ti Ti Ti Ti Ti N N N N N N N N N N N N N N N Ti Ti Ti Ti Ti Ti Ti Ti Ti Ti Ti Ti Ti Ti Ti Co Co Co Co Co Co Co Co Co Co Co Co Co Co Co Co Co Co Co Co Co Co Co Co Co Co Co Co Co Co Co Co Co Co Co Co Co Co Co Co Co Co Co Co Co Co Co Co Co Co Co Co Co Co Co Co Co Co Cl", "lowest_form_A": [[2.47, 10.73, 22.03], [6.92, 1.78, 21.87], [-1.69, 6.35, 21.82], [-1.67, 10.73, 22.0], [2.73, 1.84, 21.8], [2.69, 6.47, 21.8], [-3.06, 12.84, 22.18], [1.31, 4.17, 22.2], [1.33, 8.51, 22.61], [1.31, 12.81, 22.71], [5.69, 4.06, 22.4], [-3.04, 8.52, 22.39], [-1.47, 6.17, 18.58], [-0.01, 8.82, 18.67], [0.01, 3.61, 18.57], [1.44, 6.21, 18.6], [2.9, 8.77, 18.66], [1.45, 1.0, 18.62], [2.92, 3.53, 18.58], [4.36, 6.16, 18.62], [-2.94, 8.82, 18.68], [-1.48, 11.44, 18.7], [4.38, 0.95, 18.68], [5.82, 3.57, 18.63], [1.46, 11.47, 18.73], [7.29, 0.95, 18.64], [-4.36, 11.51, 18.67], [5.84, 5.3, 19.82], [-1.47, 7.9, 19.74], [-1.44, 2.77, 19.66], [-0.02, 5.35, 19.8], [1.44, 7.9, 19.91], [0.0, 0.12, 19.78], [1.45, 2.79, 19.82], [2.9, 5.27, 19.65], [4.34, 7.86, 19.83], [-2.95, 10.54, 19.85], [2.88, 0.1, 19.75], [4.37, 2.69, 19.84], [-0.01, 10.6, 19.94], [1.47, 13.24, 19.92], [2.97, 10.55, 19.71], [3.41, 12.78, 21.88], [-0.92, 4.05, 21.73], [-0.78, 8.61, 21.86], [-0.72, 12.82, 21.89], [3.56, 4.15, 21.72], [3.52, 8.7, 21.86], [-3.93, 10.73, 22.68], [0.44, 1.92, 22.49], [0.45, 6.37, 22.61], [0.4, 10.7, 22.89], [4.8, 1.92, 22.72], [4.85, 6.37, 22.59], [4.23, 11.88, 1.02], [-0.16, 3.11, 0.88], [-0.18, 7.5, 0.94], [-0.22, 11.89, 1.05], [4.17, 3.13, 0.89], [4.23, 7.52, 0.93], [-3.2, 9.7, 1.77], [1.18, 0.93, 1.7], [1.18, 5.29, 1.67], [1.17, 9.68, 1.86], [5.54, 0.94, 1.78], [5.56, 5.3, 1.67], [3.36, 10.54, 3.2], [7.73, 1.77, 3.15], [-1.03, 6.12, 3.1], [-1.04, 10.52, 3.19], [3.33, 1.76, 3.13], [3.36, 6.13, 3.09], [-2.42, 12.73, 3.99], [1.96, 3.95, 3.9], [1.98, 8.33, 3.96], [1.97, 12.73, 4.01], [6.35, 3.95, 3.9], [-2.4, 8.33, 3.95], [4.15, 11.92, 5.38], [-0.25, 3.13, 5.31], [-0.23, 7.51, 5.32], [-0.24, 11.91, 5.37], [4.13, 3.13, 5.29], [4.16, 7.52, 5.3], [-3.24, 9.72, 6.17], [1.12, 0.96, 6.19], [1.11, 5.32, 6.1], [1.13, 9.73, 6.18], [5.51, 0.96, 6.18], [5.5, 5.32, 6.06], [3.32, 10.57, 7.59], [7.67, 1.79, 7.65], [-1.08, 6.15, 7.53], [-1.07, 10.54, 7.59], [3.31, 1.84, 7.63], [3.3, 6.16, 7.44], [-2.49, 12.69, 8.35], [1.91, 3.96, 8.22], [1.95, 8.38, 8.3], [1.97, 12.76, 8.42], [6.27, 4.04, 8.21], [-2.42, 8.35, 8.32], [4.12, 11.82, 10.11], [-0.08, 3.1, 10.27], [-0.22, 7.5, 9.85], [-0.28, 11.81, 9.92], [6.28, 3.1, 10.42], [4.15, 7.55, 9.67], [-3.28, 9.53, 10.53], [1.18, 0.87, 10.53], [1.06, 5.47, 10.36], [1.14, 9.61, 10.53], [5.21, 0.82, 10.5], [5.22, 5.47, 10.34], [-2.92, 10.65, 12.71], [2.94, 0.08, 12.49], [-1.49, 8.04, 12.53], [0.0, 10.63, 12.57], [1.54, 13.16, 12.71], [-0.01, 5.31, 12.55], [1.45, 8.02, 12.62], [2.93, 10.56, 12.54], [-4.38, 13.14, 12.56], [1.46, 2.67, 12.56], [2.93, 5.38, 12.44], [4.39, 8.01, 12.45], [4.5, 2.61, 12.56], [5.92, 5.33, 12.6], [7.38, 2.61, 12.6], [-1.46, 9.74, 13.73], [0.01, 12.36, 13.73], [-0.01, 7.09, 13.67], [1.47, 9.76, 13.77], [2.96, 12.29, 13.79], [1.49, 4.47, 13.65], [2.93, 7.11, 13.68], [4.37, 9.71, 13.76], [-2.9, 12.38, 13.78], [2.96, 1.81, 13.68], [4.41, 4.46, 13.65], [5.84, 7.12, 13.69], [5.89, 1.79, 13.77], [-1.43, 4.39, 13.69], [0.05, 1.77, 13.73], [-2.92, 8.84, 14.94], [-1.43, 11.47, 14.96], [-1.45, 6.21, 14.9], [-0.01, 8.84, 14.94], [1.46, 11.44, 14.97], [0.02, 3.57, 14.91], [1.47, 6.19, 14.87], [2.93, 8.82, 14.93], [4.38, 11.47, 15.0], [1.5, 0.95, 14.92], [2.95, 3.58, 14.86], [4.38, 6.21, 14.87], [4.39, 0.94, 14.95], [5.87, 3.56, 14.92], [7.34, 0.94, 14.98], [-1.47, 7.95, 16.18], [0.0, 10.58, 16.23], [0.0, 5.34, 16.14], [1.45, 7.96, 16.18], [2.92, 10.57, 16.22], [1.49, 2.71, 16.15], [2.93, 5.33, 16.12], [4.38, 7.95, 16.17], [-2.91, 10.58, 16.22], [-1.44, 13.21, 16.2], [4.39, 2.7, 16.16], [5.84, 5.33, 16.14], [1.46, 13.2, 16.22], [7.31, 2.7, 16.17], [-4.36, 13.21, 16.21], [5.82, 7.07, 17.42], [-1.46, 9.72, 17.48], [-1.47, 4.47, 17.4], [0.0, 7.09, 17.42], [1.44, 9.72, 17.48], [0.02, 1.82, 17.4], [1.45, 4.45, 17.36], [2.91, 7.09, 17.42], [4.38, 9.7, 17.46], [-2.92, 12.32, 17.43], [2.92, 1.83, 17.42], [4.4, 4.44, 17.4], [0.01, 12.33, 17.51], [5.83, 1.81, 17.43], [2.91, 12.35, 17.48], [3.33, 9.66, 1.02], [7.74, 0.89, 0.95], [-1.06, 5.26, 0.85], [-1.08, 9.62, 0.97], [3.29, 0.85, 0.86], [3.31, 5.26, 0.8], [-2.34, 11.84, 1.87], [2.05, 3.06, 1.76], [2.06, 7.45, 1.81], [2.06, 11.85, 1.9], [6.45, 3.07, 1.78], [-2.33, 7.45, 1.8], [4.23, 12.79, 3.13], [-0.16, 3.99, 3.04], [-0.17, 8.36, 3.11], [-0.18, 12.79, 3.14], [4.22, 4.0, 3.03], [4.22, 8.38, 3.1], [-3.28, 10.58, 4.04], [1.1, 1.81, 4.01], [1.1, 6.19, 3.97], [1.09, 10.59, 4.05], [5.48, 1.82, 4.01], [5.48, 6.19, 3.95], [3.27, 9.67, 5.31], [7.66, 0.91, 5.32], [-1.11, 5.27, 5.25], [-1.11, 9.67, 5.31], [3.26, 0.91, 5.32], [3.26, 5.28, 5.22], [-2.39, 11.86, 6.24], [1.98, 3.07, 6.15], [2.0, 7.49, 6.16], [2.01, 11.87, 6.25], [6.38, 3.06, 6.18], [-2.38, 7.48, 6.17], [4.16, 12.81, 7.52], [-0.23, 4.02, 7.44], [-0.2, 8.4, 7.46], [-0.15, 12.8, 7.48], [4.16, 4.02, 7.38], [4.19, 8.42, 7.45], [-3.34, 10.58, 8.44], [1.05, 6.25, 8.28], [1.07, 10.6, 8.41], [5.48, 1.89, 8.52], [5.44, 6.21, 8.26], [3.28, 9.64, 9.7], [7.59, 0.91, 9.94], [-1.1, 9.61, 9.74], [3.19, 0.73, 9.59], [3.14, 5.28, 9.52], [-2.41, 11.75, 10.62], [1.0, 1.91, 8.51], [2.06, 7.44, 10.46], [1.89, 11.86, 10.6], [7.55, 5.15, 9.74], [-2.4, 7.36, 10.44], [3.08, 3.47, 10.89]], "top_of_the_easiest_route_A": [[2.47, 10.73, 22.03], [6.92, 1.78, 21.87], [-1.69, 6.35, 21.82], [-1.67, 10.73, 22.0], [2.73, 1.84, 21.8], [2.69, 6.47, 21.8], [-3.06, 12.84, 22.18], [1.31, 4.17, 22.2], [1.33, 8.51, 22.61], [1.31, 12.81, 22.71], [5.69, 4.06, 22.4], [-3.04, 8.52, 22.39], [-1.47, 6.17, 18.58], [-0.01, 8.82, 18.67], [0.01, 3.61, 18.57], [1.44, 6.21, 18.6], [2.9, 8.77, 18.66], [1.45, 1.0, 18.62], [2.92, 3.53, 18.58], [4.36, 6.16, 18.62], [-2.94, 8.82, 18.68], [-1.48, 11.44, 18.7], [4.38, 0.95, 18.68], [5.82, 3.57, 18.63], [1.46, 11.47, 18.73], [7.29, 0.95, 18.64], [-4.36, 11.51, 18.67], [5.84, 5.3, 19.82], [-1.47, 7.9, 19.74], [-1.44, 2.77, 19.66], [-0.02, 5.35, 19.8], [1.44, 7.9, 19.91], [0.0, 0.12, 19.78], [1.45, 2.79, 19.82], [2.9, 5.27, 19.65], [4.34, 7.86, 19.83], [-2.95, 10.54, 19.85], [2.88, 0.1, 19.75], [4.37, 2.69, 19.84], [-0.01, 10.6, 19.94], [1.47, 13.24, 19.92], [2.97, 10.55, 19.71], [3.41, 12.78, 21.88], [-0.92, 4.05, 21.73], [-0.78, 8.61, 21.86], [-0.72, 12.82, 21.89], [3.56, 4.15, 21.72], [3.52, 8.7, 21.86], [-3.93, 10.73, 22.68], [0.44, 1.92, 22.49], [0.45, 6.37, 22.61], [0.4, 10.7, 22.89], [4.8, 1.92, 22.72], [4.85, 6.37, 22.59], [4.23, 11.87, 1.02], [-0.15, 3.1, 0.87], [-0.18, 7.5, 0.94], [-0.21, 11.89, 1.04], [4.17, 3.13, 0.88], [4.23, 7.52, 0.92], [-3.2, 9.69, 1.76], [1.19, 0.92, 1.68], [1.19, 5.29, 1.66], [1.18, 9.68, 1.86], [5.55, 0.93, 1.78], [5.56, 5.3, 1.66], [3.37, 10.53, 3.19], [7.74, 1.76, 3.14], [-1.03, 6.11, 3.08], [-1.04, 10.52, 3.18], [3.34, 1.76, 3.11], [3.37, 6.12, 3.07], [-2.41, 12.72, 3.98], [1.97, 3.94, 3.88], [1.98, 8.33, 3.94], [1.98, 12.72, 4.0], [6.36, 3.93, 3.9], [-2.4, 8.32, 3.93], [4.15, 11.9, 5.37], [-0.23, 3.1, 5.31], [-0.24, 7.5, 5.3], [-0.23, 11.9, 5.36], [4.16, 3.11, 5.26], [4.16, 7.52, 5.27], [-3.24, 9.7, 6.16], [1.1, 0.95, 6.14], [1.12, 5.34, 6.05], [1.13, 9.72, 6.17], [5.56, 0.94, 6.19], [5.54, 5.3, 6.06], [3.32, 10.55, 7.6], [7.84, 1.88, 7.9], [-1.11, 6.12, 7.49], [-1.07, 10.52, 7.59], [3.35, 1.74, 7.47], [3.32, 6.19, 7.34], [-2.48, 12.62, 8.32], [1.79, 4.07, 8.18], [1.95, 8.36, 8.28], [1.98, 12.72, 8.42], [6.44, 4.02, 8.33], [-2.42, 8.28, 8.31], [4.08, 11.66, 10.23], [-1.37, 5.14, 10.57], [-0.2, 7.48, 9.8], [-0.26, 11.82, 9.92], [4.23, 3.38, 9.45], [4.15, 7.5, 9.63], [-3.24, 9.45, 10.54], [0.99, 0.59, 10.41], [1.17, 5.29, 10.36], [1.13, 9.57, 10.54], [5.28, 0.99, 10.52], [4.94, 5.38, 10.55], [-2.94, 10.63, 12.7], [2.94, 0.07, 12.48], [-1.48, 8.03, 12.52], [-0.01, 10.63, 12.56], [1.52, 13.17, 12.7], [0.06, 5.31, 12.63], [1.47, 8.02, 12.63], [2.9, 10.56, 12.57], [-4.38, 13.13, 12.58], [1.43, 2.69, 12.6], [2.95, 5.37, 12.49], [4.4, 7.99, 12.44], [4.47, 2.71, 12.55], [5.92, 5.35, 12.69], [7.36, 2.71, 12.53], [-1.47, 9.74, 13.73], [0.0, 12.36, 13.72], [-0.01, 7.1, 13.68], [1.46, 9.75, 13.78], [2.94, 12.3, 13.79], [1.52, 4.45, 13.73], [2.94, 7.09, 13.69], [4.37, 9.71, 13.76], [-2.91, 12.38, 13.77], [2.95, 1.82, 13.66], [4.4, 4.46, 13.71], [5.86, 7.14, 13.71], [5.87, 1.84, 13.73], [-1.41, 4.42, 13.76], [0.02, 1.79, 13.72], [-2.92, 8.83, 14.94], [-1.44, 11.48, 14.96], [-1.44, 6.22, 14.93], [-0.01, 8.84, 14.94], [1.45, 11.46, 14.97], [0.02, 3.57, 14.94], [1.48, 6.2, 14.9], [2.93, 8.83, 14.94], [4.37, 11.48, 15.0], [1.49, 0.95, 14.92], [2.95, 3.58, 14.9], [4.39, 6.21, 14.9], [4.37, 0.94, 14.94], [5.86, 3.56, 14.92], [7.33, 0.95, 14.96], [-1.47, 7.97, 16.19], [-0.0, 10.58, 16.23], [0.01, 5.34, 16.16], [1.45, 7.97, 16.19], [2.92, 10.57, 16.22], [1.48, 2.7, 16.16], [2.93, 5.33, 16.14], [4.38, 7.96, 16.18], [-2.92, 10.58, 16.22], [-1.45, 13.21, 16.2], [4.39, 2.7, 16.16], [5.84, 5.34, 16.16], [1.46, 13.21, 16.21], [7.31, 2.7, 16.17], [-4.37, 13.22, 16.2], [5.82, 7.08, 17.43], [-1.46, 9.72, 17.48], [-1.48, 4.47, 17.41], [0.0, 7.09, 17.43], [1.44, 9.72, 17.48], [0.02, 1.82, 17.4], [1.45, 4.44, 17.37], [2.91, 7.09, 17.42], [4.38, 9.71, 17.47], [-2.93, 12.32, 17.43], [2.92, 1.82, 17.42], [4.4, 4.44, 17.41], [0.01, 12.33, 17.51], [5.83, 1.81, 17.43], [2.91, 12.35, 17.48], [3.33, 9.66, 1.01], [7.74, 0.88, 0.94], [-1.05, 5.26, 0.84], [-1.08, 9.62, 0.97], [3.29, 0.84, 0.85], [3.32, 5.26, 0.8], [-2.33, 11.84, 1.86], [2.05, 3.05, 1.74], [2.07, 7.44, 1.8], [2.06, 11.84, 1.9], [6.45, 3.06, 1.77], [-2.33, 7.45, 1.79], [4.24, 12.78, 3.12], [-0.15, 3.98, 3.03], [-0.17, 8.36, 3.1], [-0.17, 12.78, 3.13], [4.23, 3.99, 3.02], [4.23, 8.37, 3.08], [-3.28, 10.57, 4.03], [1.12, 1.81, 3.98], [1.1, 6.18, 3.94], [1.1, 10.58, 4.04], [5.49, 1.8, 4.0], [5.49, 6.17, 3.95], [3.28, 9.66, 5.3], [7.66, 0.89, 5.28], [-1.1, 5.25, 5.22], [-1.11, 9.66, 5.3], [3.28, 0.9, 5.29], [3.27, 5.25, 5.19], [-2.39, 11.84, 6.22], [2.0, 3.05, 6.19], [1.99, 7.51, 6.12], [2.02, 11.86, 6.25], [6.42, 3.04, 6.21], [-2.38, 7.46, 6.14], [4.2, 12.85, 7.51], [-0.22, 4.02, 7.39], [-0.22, 8.38, 7.44], [-0.16, 12.75, 7.49], [4.18, 4.03, 7.33], [4.2, 8.4, 7.42], [-3.34, 10.53, 8.46], [1.02, 6.28, 8.24], [1.07, 10.56, 8.42], [5.47, 1.81, 8.42], [5.43, 6.14, 8.26], [3.27, 9.57, 9.72], [7.6, 0.8, 9.9], [-1.11, 9.56, 9.74], [3.14, 0.76, 9.55], [3.15, 5.33, 9.36], [-2.39, 11.71, 10.6], [-0.07, 3.37, 10.04], [2.03, 7.37, 10.44], [1.85, 11.85, 10.62], [6.1, 3.24, 10.51], [-2.38, 7.18, 10.41], [2.21, 2.54, 10.42]]}, "notes_on_the_results": {"doubts": ["For Cl in place of Co, with one Co vacancy, at the interface: in this narrow cell it can travel through its periodic image, by a closed row of displaced atoms or by leaving a part of itself behind, which is no lone defect's route. Such forms, and the hops whose proposed paths do so, were set aside. ", "For Cl in place of Co, with one Co vacancy, at the interface: its lowest form has an atom on another element's site, and might come apart. Such forms weren't sought systematically, so other cells may have one that was missed. In r²SCAN, at the relaxations' settings, it lies 0.10 eV under the lowest relaxed form with none, from which its barriers would be that much lower. The relaxed hops of its routes don't pass that form, so its barriers assume equilibrium between the forms, and leaving it may take more.", "For Cl in place of Co, with one Co vacancy, at the interface: its route along [100] passes a form with an atom on another element's site, and such routes weren't sought systematically.", "For Cl in place of Co, with one Co vacancy, at the interface: its route along [010] passes a form with an atom on another element's site, and such routes weren't sought systematically.", "For Cl in place of Co, with one Co vacancy, at the interface: in r²SCAN, the cell without the defect is magnetic, which may be an artefact.", "For Cl in place of Co, with one Co vacancy, at the interface: the final single point at its lowest form is magnetic, which lowers it by 0.14 eV in r²SCAN, and it wasn't relaxed in that state.", "For Cl in place of Co, with one Co vacancy, at the interface: the final single point at its highest point along [100] is magnetic, which lowers it by 0.23 eV in r²SCAN, and it wasn't relaxed in that state.", "For Cl in place of Co, with one Co vacancy, at the interface: the final single point at its highest point along [010] is magnetic, which lowers it by 0.22 eV in r²SCAN, and it wasn't relaxed in that state.", "For Cl in place of Co, with one Co vacancy, in the perfect crystal: its route in any direction passes a form with an atom on another element's site, and such routes weren't sought systematically.", "r²SCAN gives CoSi moments here that are probably that functional's error, and which have moved its values at such interfaces by up to about 30%. So the other methods are the better guide.", "At the interface a lone Co vacancy's lowest route passes through antisites in r²SCAN. Those weren't sought systematically beside the guest, so the guest's barrier may be too high, and its values don't compare with that vacancy's."]}, "run_times": ["search for forms and paths on the learned potential PET-MAD, 2 runs (248 atoms): 8,015 to 19,794 s each on 16 vCPUs (AMD EPYC, AMD EPYC 9755).", "r²SCAN relaxations of forms, paths and saddles in the DFT code, 38 runs (248 atoms): 17 to 364 s each on one H100.", "force constants on the learned potential PET-MAD, from which DFT's optimiser starts, 35 runs (248 atoms): 99 to 829 s each on 8 vCPUs (AMD EPYC, AMD EPYC 9755, Intel Xeon).", "search for forms and paths on the learned potential PET-MAD, 24 runs (127 to 248 atoms): 5 to 3,849 s each on 8 vCPUs (AMD EPYC, AMD EPYC 9755, Intel Xeon).", "r²SCAN single point, with a search for lower electronic states, in the DFT code, 19 runs (127 to 432 atoms): 36 to 648 s each on one H100.", "PBEsol stresses of the perfect crystal, for its lattice, in the DFT code (8 atoms): 11 s on 16 vCPUs (AMD EPYC).", "PBEsol single point, with a search for lower electronic states, in the DFT code, 6 runs (127 to 248 atoms): 25 to 48 s each on one H100.", "RPBE stresses of the perfect crystal, for its lattice, in the DFT code (8 atoms): 11 s on 16 vCPUs (AMD EPYC).", "RPBE single point, with a search for lower electronic states, in the DFT code, 6 runs (127 to 248 atoms): 23 to 73 s each on one H100.", "r²SCAN single point, with a search for lower electronic states, in the DFT code, 2 runs (128 to 249 atoms): 32 to 287 s each on one H200.", "PBEsol single point, with a search for lower electronic states, in the DFT code, 2 runs (128 to 249 atoms): 23 to 37 s each on one H200.", "RPBE single point, with a search for lower electronic states, in the DFT code, 2 runs (128 to 249 atoms): 22 to 47 s each on one H200.", "r²SCAN relaxations of forms, paths and saddles in the DFT code, 18 runs (127 atoms): 278 to 2,612 s each on 8 vCPUs (AMD EPYC 9755).", "r²SCAN relaxation (127 atoms): 177 s on 8 vCPUs (AMD EPYC 9755).", "r²SCAN relaxation (431 atoms): 20 s on one H100."]}